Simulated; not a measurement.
{"formula": "KAgCoBr4", "space_group": "I-4", "property": "electric field gradients and quadrupole couplings", "method": {"name": "r²SCAN+U+rVV10 (U = 2.3 eV on Co)", "program": "dft", "known_error": "In our tests on 74 crystals, none a known magnet or with a U, 83 quadrupole couplings lay typically 10% from the measured ones, but small ones can be far off, and in four salts with nearly degenerate d orbitals Fe's Mössbauer splittings were mostly 1.6 to 3 times too large."}, "notes": ["The gradients are for atoms at rest. Vzz is the tensor's principal value of largest size. A coupling is the size of eQVzz/h, for the isotope's tabulated quadrupole moment Q (Stone, IAEA, INDC(NDS)-0833, 2021).", "The gradients are those of the magnetic state, whose order, uneven filling of the orbitals or slight distortion can give a site a gradient or an asymmetry that the structure's symmetry forbids. Where it makes a site's atoms differ, the largest is given. An NQR line leaves out the hyperfine field of that order, which would split it.", "The remaining notes are on the crystal's structure and ground state.", "In our tests on five chlorides and bromides, the gap in r²SCAN with a U was up to 1.5 eV too narrow.", "r²SCAN+U+rVV10 can choose the wrong magnetic order, or give one to a crystal that really has none."], "caution": "The crystal's structure or ground state is in some doubt; see the notes after the results.", "values": {"sites": {"K": {"Vzz_1e21_V_per_m2": 0.55, "asymmetry": 0.0, "isotope": "39K", "quadrupole_coupling_size_MHz": 0.799, "highest_NQR_line_MHz": 0.399}, "Ag": {"Vzz_1e21_V_per_m2": 2.4, "asymmetry": 0.0}, "Co": {"Vzz_1e21_V_per_m2": 11.3, "asymmetry": 0.0, "isotope": "59Co", "quadrupole_coupling_size_MHz": 115, "highest_NQR_line_MHz": 24.6}, "Br": {"Vzz_1e21_V_per_m2": 15.5, "asymmetry": 0.61, "Vzz_axis": "at 13° to its shortest bond (to Co)", "isotope": "79Br", "quadrupole_coupling_size_MHz": 116, "highest_NQR_line_MHz": 61.4}}}, "structure": {"cell": {"a": 7.307, "c": 8.279}, "sites": [["K", "2a", 0, 0, 0], ["Ag", "2b", 0, 0, 0.5], ["Co", "2c", 0, 0.5, 0.25], ["Br", "8g", 0.1962, 0.2441, 0.3323]], "relaxed_in": "r²SCAN+U+rVV10 (U = 2.3 eV on Co)", "starting_structure": "a calculated one from the Alexandria database"}, "ground_state": {"method": "r²SCAN+U+rVV10", "program": "dft", "energy_above_hull_meV_per_atom": 72, "magnetic_order": "ferromagnetic", "kind_of_order_is_decided_in_this_method": false}, "notes_on_the_results": {"notes": ["By Löwdin's projections, Br's p orbital along the axis of Vzz holds 1.78 electrons, and the two across it 1.91 each on average. These counts move charge from anions to cations, so they compare only between sites with like neighbours, and to about 0.03 electron. In our tests an imbalance of under 0.2 electron followed the gradient poorly.", "The remaining notes are on the crystal's structure and ground state.", "The crystal's relaxation moved far from the starting structure.", "The magnetic order is undecided, since the lowest states are too close to rank with confidence.", "The electrons with a U may settle in several states, and this is the lowest that a search found in this cell."]}, "run_times": {"this_property": ["r²SCAN+U+rVV10 single point with electric field gradients (7 atoms, 192 k-points, spin-polarised): 90 s on 4 vCPUs (Intel Xeon).", "r²SCAN+U+rVV10 single point (7 atoms, 192 k-points, spin-polarised): 74 s on 4 vCPUs (Intel Xeon).", "Together these used 11 vCPU-minutes."]}}